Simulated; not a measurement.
{"formula": "C28H28CoN2O12", "space_group": "P-1", "property": "band gap and magnetic moments under pressure", "method": {"name": "r²SCAN+rVV10, from cells of slightly less and more volume with the shape and atoms relaxed, at 0 K", "program": "dft", "known_error": "In our tests of r²SCAN on nine mostly stiff crystals without moments, the gap's dE/d ln V was on average 1.0 eV from the measured one and its dE/dP 7 meV per GPa, though a soft crystal's error per GPa can be many times that, and those tests say nothing of a magnet's slopes."}, "notes": ["Its molecules, chains or layers are only weakly bound to one another, so the modulus, and any slope per GPa, is rough.", "The remaining notes are on the crystal's structure and ground state.", "Without a U, the gap in r²SCAN+rVV10 of a compound with moments on an open d shell can be several times too narrow.", "r²SCAN+rVV10 can choose the wrong magnetic order, or give one to a crystal that really has none."], "caution": "Some of these results are doubtful; see the notes after them.", "structure": {"cell": {"a": 7.37, "b": 7.73, "c": 10.75, "alpha": 89.87, "beta": 82.28, "gamma": 85.03}, "sites": [["N", "2i", 0.4701, 0.7605, 0.1957], ["H", "2i", 0.0081, 0.8609, 0.7937], ["H", "2i", 0.0658, 0.6196, 0.1044], ["H", "2i", 0.0833, 0.1522, 0.4823], ["H", "2i", 0.0989, 0.4186, 0.1027], ["H", "2i", 0.1439, 0.7481, 0.8676], ["H", "2i", 0.1918, 0.3786, 0.3371], ["H", "2i", 0.1996, 0.4495, 0.7934], ["H", "2i", 0.2703, 0.8902, 0.5313], ["H", "2i", 0.3091, 0.6752, 0.6509], ["H", "2i", 0.349, 0.2171, 0.9684], ["H", "2i", 0.4051, 0.5112, 0.2314], ["H", "2i", 0.4195, 0.1033, 0.3866], ["H", "2i", 0.441, 0.4205, 0.9477], ["H", "2i", 0.4536, -0.0104, 0.8314], ["Co", "1a", 0, 0, 0], ["C", "2i", 0.0792, 0.1393, 0.7342], ["C", "2i", 0.1359, 0.2658, 0.5185], ["C", "2i", 0.1371, 0.2832, 0.6477], ["C", "2i", 0.1987, 0.3932, 0.4368], ["C", "2i", 0.1971, 0.434, 0.6935], ["C", "2i", 0.2588, 0.562, 0.6122], ["C", "2i", 0.2621, 0.543, 0.4825], ["C", "2i", 0.331, 0.6788, 0.3973], ["C", "2i", 0.3335, 0.8503, 0.4376], ["C", "2i", 0.3764, 0.7867, 0.9848], ["C", "2i", 0.4002, 0.639, 0.2729], ["C", "2i", 0.4132, 0.9708, 0.3569], ["C", "2i", 0.4814, 0.9235, 0.2355], ["C", "2i", 0.4734, 0.2812, 0.9371], ["O", "2i", 0.0126, 0.7907, 0.8725], ["O", "2i", 0.0378, 0.0026, 0.6862], ["O", "2i", 0.0798, 0.1648, 0.8513], ["O", "2i", 0.1617, 0.5244, 0.0911], ["O", "2i", 0.269, 0.9132, 0.0309], ["O", "2i", 0.3786, 0.7162, 0.8798]], "relaxed_in": "r²SCAN+rVV10", "starting_structure": "a measured one from the Crystallography Open Database"}, "values": {"gap_slope_with_pressure_meV_per_GPa": 36.2, "gap_slope_with_log_volume_eV": -0.75, "least_direct_gap_slope_with_log_volume_eV": -0.76, "log_moment_slope_with_log_volume": null, "hydrostatic_bulk_modulus_GPa": 20.8}, "ground_state": {"method": "r²SCAN+rVV10", "program": "dft", "energy_above_hull_meV_per_atom": 163, "band_gap_eV": 1.4, "magnetic_order": "ferromagnetic", "kind_of_order_is_decided_in_this_method": false}, "notes_on_the_results": {"notes": ["With 2% less and more volume (steps of 0.02 in ln V), and the shape and atoms relaxed, in the same magnetic order, the pressure changes by +0.45 and −0.38 GPa, which is a bulk modulus of 20.8 GPa. Each 1% of volume changes a by 0.68%, b by 0.19% and c by 0.19%, and the angles too.", "The r²SCAN+rVV10 gap changes by +14 meV when squeezed and by −16 meV when stretched, so dE/d ln V is −0.75 eV and dE/dP is 36.2 meV per GPa.", "The gap stays direct, so the least direct gap has nearly the same slope.", "The moments are too weak for a slope, at 0.044 μB per atom. From the squeezed cell to the stretched one, the integral of the spin density's size is 0.044, 0.044 and 0.044 μB per atom.", "A slope of under 1 eV in the volume is within the method's error, so even its sign is unsure.", "The remaining notes are on the crystal's structure and ground state.", "Its volume ends 5% smaller than in the measured structure from which it began. The calculation leaves out thermal and zero-point expansion.", "The magnetic order is undecided, since the lowest states are too close to rank with confidence. The spins lie 7.4 Å or more apart and hardly couple, so they would be paramagnetic at all but the lowest temperatures."]}, "run_times": {"this_property": ["r²SCAN+rVV10 relaxation in a fixed cell, 11 runs (71 atoms, 72 k-points, spin-polarised): from 81 s (1 step) to 5.0 min (8 steps) on 16 vCPUs, summing to 39 min.", "r²SCAN+rVV10 single point with band energies, 3 runs (71 atoms, 72 k-points, bands at 49 k-points, spin-polarised): 70 s to 2.0 min each on 16 vCPUs (AMD EPYC), summing to 4.8 min.", "Together these used 12 vCPU-hours."]}}